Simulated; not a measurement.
{"material": "amorphous Hf₀.₆Sc₀.₄O₁.₈ on Si", "family": "amorphous insulators on silicon, germanium and other cubic channels", "design": {"channel": "Si", "host": "Hf", "guest": "Sc", "share": 0.4, "nitrogen": 0}, "what": "one periodic stack of amorphous Hf₀.₆Sc₀.₄O₁.₈ and Si(001), with two interfaces", "formula": "Hf24Sc16O88Si88", "method": "A stack is periodic, with two abrupt interfaces on Si(001), and has no native oxide, interlayer, hydrogen or fixed charge. The insulator has just enough extra anions to take the electrons of the faces' cut bonds. The insulator was melted and quenched between the faces by the learned potential PET-MAD, with every mass set to 25 u, under restraints that keep the channel whole, its back bonds free of anions, the anions apart and the film unpolarised. Then r²SCAN relaxed it for up to about eight steps at one k-point, with the channel's inner planes held, and lined up the two sides by the potentials at their atoms. The insulator's edges are medians over 6 cells of the glass alone, which PET-MAD quenched and r²SCAN relaxed. They are from PBE0 with 1/ε∞ of exact exchange, in one snapshot of PET-MAD's zero-point and 300 K vibrations. The channel's edges are HSE06's at r²SCAN's lattice, with the valence edge raised as spin–orbit coupling raises r²SCAN's. The code is our DFT code, but for the channel's lattice and spin–orbit shift and the glass's ε∞, which are VASP's.", "check_against_measurements": {"summary": "This method failed its check, against internal photoemission from one group on 12 channels and photoemission from seven groups on silicon. Between channels, a change in the insulator's conduction edge over the channel's valence edge was 0.68 eV off (root mean square), where 0.5 was allowed and predicting no change gives 0.70. A change of insulator was 0.69 eV off for electrons, against 0.64, and 0.87 for holes, against 0.92. Without silica, both were about twice as far off as predicting no change. Against internal photoemission, the conduction edges of insulators other than silica lay 0.5 eV too low on silicon, on average, and 0.5 eV too high on germanium. Barriers for holes were 0.7 eV too high on average, and Al₂O₃'s and HfO₂'s on silicon 0.9 to 2.3 eV too high. Nine of the alloy channels weren't compared, SiGe among them. The channel's gap, which the barrier for electrons subtracts, is unchecked, as are the density, the permittivity and the bonds.", "properties": {}}, "caveats": ["The potential feels no long-range field, and it sets where the ions near the interface end up, and so the interface's dipole. Melting eight pairs again in r²SCAN moved their mean barriers by up to 0.7 eV, and the standard errors leave that out.", "A stack has a gap if r²SCAN gives it over 0.3 eV at its one k-point. The others are averaged in, and the mean is unsound if they are the majority.", "By our own rule, a cell is partly crystallised if its cations' strongest Bragg peak is over half a perfect crystal's. Glassy ones have 0.15 to 0.4 of it, and some lie between.", "The hybrid's gaps of these glasses can miss those of real films by about 2 eV either way. Silica's is 9.9 eV against a measured 8.9 (Afanas'ev and Stesmans, 2000)."], "against_photoemission": "This very pair wasn't compared. In the check's HfO₂ on Si, the insulator's conduction edge over the channel's valence edge is 0.65 eV below the median of 3 series of measurements (whose values span 0.1 eV), and the barrier for holes is 1.12 eV above the median of 6 series of measurements (whose values span 0.6 eV). In the check's Hf₀.₇Si₀.₃O₂ on Si, the insulator's conduction edge over the channel's valence edge is 0.37 eV below the median of 2 series of measurements (whose values span 0.5 eV), and the barrier for holes is 1.20 eV above the median of 2 series of measurements (whose values span 0.6 eV). In the check's Hf₀.₉Si₀.₁O₂ on Si, the insulator's conduction edge over the channel's valence edge is 0.25 eV below one group's measured value, and the barrier for holes is 0.63 eV above one group's measured value. This design may miss by another amount.", "this_stack": {"electron_barrier_ev": 1.241, "hole_barrier_ev": 3.715, "r2scan_gap_at_one_k_point_ev": 1.206}, "mean_of_all_stacks": {"electron_barrier_ev": 1.491, "hole_barrier_ev": 3.466, "percent_with_a_gap": 100.0}, "partly_crystallised": false, "strongest_bragg_peak_of_the_cations": 0.23, "mean_atom_of_the_channel_faces": {"bonds_to_insulator_anions": 2.062, "bonds_to_insulator_cations": 0.0, "bonds_along_the_face": 0.0, "share_with_under_four_bonds": 0.0}, "largest_force_left_ev_angstrom": 0.069, "quench_ps": 13.8, "structure_from_learned_potential": {"lattice_angstrom": [[10.88, 0.0, 0.0], [0.0, 10.88, 0.0], [0.0, 0.0, 29.773]], "sites_fractional": [["Si", 0.0221, 0.0268, 0.4596], ["Si", 0.245, 0.2378, 0.4583], ["Si", 0.9763, 0.4788, 0.4575], ["Si", 0.2835, 0.7631, 0.4621], ["Si", 0.485, 0.9797, 0.4606], ["Si", 0.7787, 0.2666, 0.4537], ["Si", 0.5139, 0.5156, 0.4582], ["Si", 0.7169, 0.7282, 0.4608], ["Si", 0.1286, 0.3787, 0.4135], ["Si", 0.3829, 0.1246, 0.4134], ["Si", 0.1256, 0.8683, 0.4185], ["Si", 0.3796, 0.6266, 0.4108], ["Si", 0.6279, 0.3758, 0.413], ["Si", 0.8839, 0.1255, 0.4094], ["Si", 0.6241, 0.8744, 0.4127], ["Si", 0.8662, 0.6237, 0.4142], ["Si", 0.0068, 0.2533, 0.365], ["Si", 0.2485, 0.9977, 0.3686], ["Si", 0.9984, 0.7493, 0.3692], ["Si", 0.2514, 0.502, 0.3665], ["Si", 0.5024, 0.2514, 0.3668], ["Si", 0.7513, 0.9993, 0.3668], ["Si", 0.5017, 0.7526, 0.3649], ["Si", 0.7484, 0.5008, 0.3656], ["Si", 0.125, 0.125, 0.3197], ["Si", 0.375, 0.375, 0.3197], ["Si", 0.125, 0.625, 0.3197], ["Si", 0.375, 0.875, 0.3197], ["Si", 0.625, 0.125, 0.3197], ["Si", 0.875, 0.375, 0.3197], ["Si", 0.625, 0.625, 0.3197], ["Si", 0.875, 0.875, 0.3197], ["Si", 0.0, 0.0, 0.2741], ["Si", 0.25, 0.25, 0.2741], ["Si", 0.0, 0.5, 0.2741], ["Si", 0.25, 0.75, 0.2741], ["Si", 0.5, 0.0, 0.2741], ["Si", 0.75, 0.25, 0.2741], ["Si", 0.5, 0.5, 0.2741], ["Si", 0.75, 0.75, 0.2741], ["Si", 0.125, 0.375, 0.2284], ["Si", 0.375, 0.125, 0.2284], ["Si", 0.125, 0.875, 0.2284], ["Si", 0.375, 0.625, 0.2284], ["Si", 0.625, 0.375, 0.2284], ["Si", 0.875, 0.125, 0.2284], ["Si", 0.625, 0.875, 0.2284], ["Si", 0.875, 0.625, 0.2284], ["Si", 0.0, 0.25, 0.1827], ["Si", 0.25, 0.0, 0.1827], ["Si", 0.0, 0.75, 0.1827], ["Si", 0.25, 0.5, 0.1827], ["Si", 0.5, 0.25, 0.1827], ["Si", 0.75, 0.0, 0.1827], ["Si", 0.5, 0.75, 0.1827], ["Si", 0.75, 0.5, 0.1827], ["Si", 0.125, 0.125, 0.137], ["Si", 0.375, 0.375, 0.137], ["Si", 0.125, 0.625, 0.137], ["Si", 0.375, 0.875, 0.137], ["Si", 0.625, 0.125, 0.137], ["Si", 0.875, 0.375, 0.137], ["Si", 0.625, 0.625, 0.137], ["Si", 0.875, 0.875, 0.137], ["Si", 0.001, 0.9962, 0.0898], ["Si", 0.2573, 0.2471, 0.0904], ["Si", 0.9963, 0.5002, 0.0919], ["Si", 0.2507, 0.7531, 0.0888], ["Si", 0.495, 0.0053, 0.0896], ["Si", 0.7504, 0.2532, 0.0909], ["Si", 0.4979, 0.4983, 0.0912], ["Si", 0.7481, 0.7554, 0.0898], ["Si", 0.1294, 0.3767, 0.0499], ["Si", 0.3787, 0.1301, 0.0377], ["Si", 0.1256, 0.8771, 0.0395], ["Si", 0.3799, 0.6259, 0.0442], ["Si", 0.6221, 0.3754, 0.0443], ["Si", 0.8797, 0.13, 0.0465], ["Si", 0.6275, 0.8892, 0.0449], ["Si", 0.8744, 0.6253, 0.0445], ["Si", 0.0299, 0.237, 0.0035], ["Si", 0.231, 0.0237, 0.992], ["Si", 0.0206, 0.7205, 0.9974], ["Si", 0.2296, 0.5162, 0.0032], ["Si", 0.5287, 0.2396, 0.9906], ["Si", 0.7591, 0.0367, 0.9908], ["Si", 0.5183, 0.7443, 0.0002], ["Si", 0.7215, 0.5267, 0.0013], ["Hf", 0.6294, 0.441, 0.9006], ["Hf", 0.4791, 0.4131, 0.7997], ["O", 0.2346, 0.2295, 0.5993], ["O", 0.5209, 0.8775, 0.6568], ["O", 0.7135, 0.2775, 0.8924], ["O", 0.5384, 0.2891, 0.5603], ["O", 0.4557, 0.4555, 0.8707], ["O", 0.5549, 0.2424, 0.8213], ["O", 0.199, 0.7083, 0.8543], ["O", 0.2919, 0.9384, 0.6597], ["Hf", 0.5827, 0.8205, 0.7822], ["Sc", 0.3032, 0.8198, 0.8017], ["O", 0.0255, 0.5001, 0.6818], ["Sc", 0.7486, 0.773, 0.9304], ["O", 0.7649, 0.2685, 0.5861], ["O", 0.8472, 0.7888, 0.8706], ["Sc", 0.18, 0.0476, 0.8855], ["O", 0.267, 0.4426, 0.958], ["O", 0.8812, 0.367, 0.4712], ["O", 0.9761, 0.7765, 0.6835], ["O", 0.0317, 0.5383, 0.5019], ["Hf", 0.1654, 0.5732, 0.8071], ["O", 0.2608, 0.6784, 0.6727], ["O", 0.3452, 0.5423, 0.7888], ["O", 0.1847, 0.1286, 0.8067], ["O", 0.724, 0.191, 0.4949], ["O", 0.2617, 0.4319, 0.6951], ["Sc", 0.1864, 0.5399, 0.6415], ["O", 0.6913, 0.6214, 0.8886], ["O", 0.7876, 0.6832, 0.7103], ["O", 0.3792, 0.8765, 0.472], ["Hf", 0.3961, 0.1243, 0.8206], ["O", 0.9576, 0.9516, 0.7658], ["O", 0.2072, 0.1933, 0.7025], ["O", 0.2433, 0.9343, 0.7476], ["O", 0.9667, 0.7396, 0.9455], ["O", 0.7718, 0.8157, 0.7938], ["Hf", 0.4171, 0.9407, 0.7114], ["O", 0.4941, 0.0642, 0.8778], ["O", 0.7983, 0.096, 0.854], ["O", 0.9104, 0.3256, 0.843], ["Sc", 0.1532, 0.8132, 0.6994], ["O", 0.7814, 0.7362, 0.6129], ["O", 0.1783, 0.7063, 0.7614], ["O", 0.6805, 0.4487, 0.8324], ["O", 0.0299, 0.111, 0.5973], ["Sc", 0.5953, 0.7025, 0.626], ["O", 0.143, 0.1247, 0.4688], ["O", 0.0547, 0.1808, 0.8815], ["Hf", 0.3613, 0.3349, 0.5726], ["O", 0.3048, 0.9536, 0.8504], ["O", 0.1863, 0.4205, 0.8566], ["O", 0.565, 0.5389, 0.5903], ["Hf", 0.6291, 0.3769, 0.6161], ["O", 0.7786, 0.8905, 0.9804], ["O", 0.2487, 0.9965, 0.5723], ["O", 0.2701, 0.2564, 0.5138], ["O", 0.3647, 0.2788, 0.7785], ["Sc", 0.8772, 0.9455, 0.8288], ["Hf", 0.1041, 0.0653, 0.7467], ["Hf", 0.0912, 0.3512, 0.7118], ["O", 0.0427, 0.9213, 0.8641], ["O", 0.4748, 0.7669, 0.5791], ["Hf", 0.0313, 0.7467, 0.8812], ["O", 0.609, 0.6266, 0.4761], ["O", 0.7451, 0.4585, 0.9537], ["O", 0.4276, 0.7687, 0.7471], ["Hf", 0.1458, 0.1143, 0.544], ["O", 0.6475, 0.9089, 0.7262], ["O", 0.8158, 0.0281, 0.6774], ["Sc", 0.179, 0.0816, 0.6431], ["O", 0.4737, 0.1112, 0.6982], ["O", 0.7652, 0.3827, 0.7511], ["O", 0.303, 0.2007, 0.8789], ["O", 0.635, 0.6314, 0.781], ["O", 0.2678, 0.6961, 0.5115], ["O", 0.9921, 0.0246, 0.5132], ["O", 0.7493, 0.4917, 0.6565], ["Hf", 0.8363, 0.8724, 0.7199], ["Hf", 0.7418, 0.2643, 0.8176], ["O", 0.8274, 0.0928, 0.9433], ["O", 0.9705, 0.3108, 0.961], ["Sc", 0.4237, 0.6119, 0.5489], ["Hf", 0.8136, 0.2314, 0.718], ["Hf", 0.3209, 0.3679, 0.9022], ["O", 0.2717, 0.9767, 0.941], ["O", 0.1257, 0.1325, 0.9811], ["Hf", 0.6385, 0.1325, 0.5493], ["O", 0.0952, 0.4262, 0.7743], ["O", 0.2912, 0.5073, 0.5827], ["Hf", 0.673, 0.5376, 0.7187], ["O", 0.757, 0.1377, 0.769], ["O", 0.4972, 0.3199, 0.9438], ["Sc", 0.6604, 0.0858, 0.9017], ["O", 0.0001, 0.2234, 0.7579], ["O", 0.6225, 0.1202, 0.9746], ["O", 0.5321, 0.0653, 0.6026], ["O", 0.0091, 0.7994, 0.5496], ["Sc", 0.3748, 0.5961, 0.7194], ["O", 0.6935, 0.2289, 0.6662], ["O", 0.4565, 0.79, 0.9533], ["O", 0.5359, 0.6194, 0.6839], ["Sc", 0.4105, 0.9278, 0.6009], ["Hf", 0.8989, 0.6275, 0.6516], ["Sc", 0.8475, 0.8536, 0.5589], ["Hf", 0.8661, 0.1498, 0.6217], ["Sc", 0.6224, 0.043, 0.6618], ["O", 0.1312, 0.6218, 0.9871], ["Hf", 0.7777, 0.6367, 0.83], ["O", 0.9708, 0.617, 0.8337], ["O", 0.7632, 0.796, 0.5054], ["O", 0.4639, 0.9839, 0.7817], ["Sc", 0.3928, 0.2864, 0.7024], ["O", 0.9559, 0.2543, 0.6726], ["O", 0.4541, 0.3387, 0.6386], ["Hf", 0.898, 0.2346, 0.9079], ["O", 0.5321, 0.0287, 0.5088], ["O", 0.5115, 0.4295, 0.7331], ["O", 0.4762, 0.7913, 0.8394], ["O", 0.7725, 0.024, 0.5831], ["Hf", 0.0853, 0.2856, 0.8231], ["O", 0.4402, 0.4733, 0.5034], ["O", 0.0719, 0.9925, 0.6866], ["O", 0.6371, 0.8994, 0.904], ["Hf", 0.448, 0.8902, 0.8958], ["O", 0.0428, 0.6061, 0.6071], ["O", 0.6373, 0.651, 0.983], ["Sc", 0.0998, 0.6549, 0.5441]]}, "structure_after_r2scan": {"lattice_angstrom": [[10.88, 0.0, 0.0], [0.0, 10.88, 0.0], [0.0, 0.0, 29.773]], "sites_fractional": [["Si", 0.0207, 0.0254, 0.4586], ["Si", 0.2427, 0.236, 0.4579], ["Si", 0.9744, 0.4785, 0.4571], ["Si", 0.2821, 0.7629, 0.4613], ["Si", 0.4827, 0.9781, 0.4593], ["Si", 0.7785, 0.2664, 0.4534], ["Si", 0.5156, 0.5171, 0.4567], ["Si", 0.7186, 0.7276, 0.4594], ["Si", 0.1277, 0.3786, 0.414], ["Si", 0.3821, 0.1251, 0.4134], ["Si", 0.1244, 0.8673, 0.4182], ["Si", 0.3788, 0.6264, 0.4105], ["Si", 0.6275, 0.3745, 0.413], ["Si", 0.8826, 0.1248, 0.4093], ["Si", 0.6238, 0.874, 0.4127], ["Si", 0.8669, 0.6232, 0.4137], ["Si", 0.0064, 0.2526, 0.3651], ["Si", 0.2481, 0.9978, 0.3683], ["Si", 0.9981, 0.7485, 0.3684], ["Si", 0.2507, 0.5012, 0.3663], ["Si", 0.5022, 0.251, 0.3664], ["Si", 0.7505, 0.9987, 0.3664], ["Si", 0.5014, 0.7523, 0.3647], ["Si", 0.7481, 0.5001, 0.3654], ["Si", 0.125, 0.125, 0.3197], ["Si", 0.375, 0.375, 0.3197], ["Si", 0.125, 0.625, 0.3197], ["Si", 0.375, 0.875, 0.3197], ["Si", 0.625, 0.125, 0.3197], ["Si", 0.875, 0.375, 0.3197], ["Si", 0.625, 0.625, 0.3197], ["Si", 0.875, 0.875, 0.3197], ["Si", 0.0, 0.0, 0.2741], ["Si", 0.25, 0.25, 0.2741], ["Si", 0.0, 0.5, 0.2741], ["Si", 0.25, 0.75, 0.2741], ["Si", 0.5, 0.0, 0.2741], ["Si", 0.75, 0.25, 0.2741], ["Si", 0.5, 0.5, 0.2741], ["Si", 0.75, 0.75, 0.2741], ["Si", 0.125, 0.375, 0.2284], ["Si", 0.375, 0.125, 0.2284], ["Si", 0.125, 0.875, 0.2284], ["Si", 0.375, 0.625, 0.2284], ["Si", 0.625, 0.375, 0.2284], ["Si", 0.875, 0.125, 0.2284], ["Si", 0.625, 0.875, 0.2284], ["Si", 0.875, 0.625, 0.2284], ["Si", 0.0, 0.25, 0.1827], ["Si", 0.25, 0.0, 0.1827], ["Si", 0.0, 0.75, 0.1827], ["Si", 0.25, 0.5, 0.1827], ["Si", 0.5, 0.25, 0.1827], ["Si", 0.75, 0.0, 0.1827], ["Si", 0.5, 0.75, 0.1827], ["Si", 0.75, 0.5, 0.1827], ["Si", 0.125, 0.125, 0.137], ["Si", 0.375, 0.375, 0.137], ["Si", 0.125, 0.625, 0.137], ["Si", 0.375, 0.875, 0.137], ["Si", 0.625, 0.125, 0.137], ["Si", 0.875, 0.375, 0.137], ["Si", 0.625, 0.625, 0.137], ["Si", 0.875, 0.875, 0.137], ["Si", 0.001, 0.9966, 0.09], ["Si", 0.2556, 0.2473, 0.0908], ["Si", 0.9959, 0.5003, 0.0916], ["Si", 0.2504, 0.7519, 0.089], ["Si", 0.4951, 0.0038, 0.0897], ["Si", 0.7516, 0.2516, 0.0906], ["Si", 0.4983, 0.4975, 0.0917], ["Si", 0.7463, 0.7564, 0.0892], ["Si", 0.1278, 0.3749, 0.0496], ["Si", 0.3766, 0.1296, 0.0387], ["Si", 0.124, 0.8752, 0.0396], ["Si", 0.3795, 0.6232, 0.0448], ["Si", 0.6211, 0.3741, 0.0446], ["Si", 0.8797, 0.1276, 0.0457], ["Si", 0.6248, 0.8916, 0.0431], ["Si", 0.8729, 0.6254, 0.0438], ["Si", 0.0288, 0.2341, 0.0035], ["Si", 0.2301, 0.0217, 0.9934], ["Si", 0.0216, 0.7179, 0.997], ["Si", 0.2306, 0.5131, 0.0039], ["Si", 0.5253, 0.2375, 0.9918], ["Si", 0.7569, 0.0205, 0.9942], ["Si", 0.5153, 0.741, 0.0005], ["Si", 0.72, 0.5244, 0.0012], ["Hf", 0.6251, 0.4374, 0.9008], ["Hf", 0.4735, 0.4059, 0.7994], ["O", 0.2288, 0.2282, 0.5993], ["O", 0.5192, 0.8733, 0.6546], ["O", 0.7083, 0.2739, 0.8927], ["O", 0.5351, 0.2861, 0.5596], ["O", 0.451, 0.4471, 0.8698], ["O", 0.5497, 0.2361, 0.8209], ["O", 0.1928, 0.7041, 0.8521], ["O", 0.2907, 0.932, 0.6583], ["Hf", 0.5753, 0.8131, 0.7825], ["Sc", 0.2968, 0.8149, 0.8019], ["O", 0.0187, 0.495, 0.6812], ["Sc", 0.7463, 0.7701, 0.9311], ["O", 0.7624, 0.2666, 0.5862], ["O", 0.8413, 0.7846, 0.8697], ["Sc", 0.1751, 0.041, 0.8874], ["O", 0.2654, 0.4431, 0.9572], ["O", 0.8791, 0.3677, 0.4716], ["O", 0.968, 0.7726, 0.685], ["O", 0.0272, 0.5392, 0.5022], ["Hf", 0.16, 0.565, 0.8066], ["O", 0.2548, 0.6728, 0.6718], ["O", 0.3387, 0.5339, 0.788], ["O", 0.1817, 0.123, 0.8051], ["O", 0.7249, 0.1907, 0.4952], ["O", 0.255, 0.4259, 0.6941], ["Sc", 0.1794, 0.5338, 0.6407], ["O", 0.6874, 0.6168, 0.8882], ["O", 0.7793, 0.6787, 0.7099], ["O", 0.377, 0.8761, 0.4724], ["Hf", 0.3914, 0.1168, 0.8211], ["O", 0.9546, 0.9451, 0.7651], ["O", 0.2017, 0.188, 0.7015], ["O", 0.2386, 0.9261, 0.7464], ["O", 0.976, 0.7304, 0.9436], ["O", 0.7654, 0.8127, 0.7928], ["Hf", 0.4157, 0.9321, 0.7103], ["O", 0.4907, 0.0565, 0.8769], ["O", 0.7905, 0.0895, 0.856], ["O", 0.9061, 0.3162, 0.8424], ["Sc", 0.1471, 0.8059, 0.6992], ["O", 0.7768, 0.7318, 0.6123], ["O", 0.1742, 0.6973, 0.76], ["O", 0.6781, 0.4432, 0.8325], ["O", 0.0247, 0.1106, 0.5968], ["Sc", 0.5902, 0.6966, 0.6255], ["O", 0.1419, 0.1221, 0.4688], ["O", 0.0482, 0.1713, 0.8809], ["Hf", 0.3576, 0.3306, 0.5731], ["O", 0.2981, 0.9475, 0.851], ["O", 0.1832, 0.4133, 0.8559], ["O", 0.5581, 0.5332, 0.5903], ["Hf", 0.624, 0.3716, 0.6157], ["O", 0.8035, 0.8836, 0.9767], ["O", 0.2436, 0.9958, 0.5721], ["O", 0.2676, 0.2552, 0.5136], ["O", 0.3615, 0.2716, 0.7774], ["Sc", 0.8723, 0.9438, 0.8287], ["Hf", 0.101, 0.0595, 0.7454], ["Hf", 0.0844, 0.346, 0.7113], ["O", 0.0378, 0.9168, 0.863], ["O", 0.4701, 0.761, 0.5784], ["Hf", 0.0247, 0.7416, 0.8794], ["O", 0.6119, 0.6257, 0.475], ["O", 0.7416, 0.4562, 0.9531], ["O", 0.4217, 0.7605, 0.7472], ["Hf", 0.1407, 0.1134, 0.5434], ["O", 0.6356, 0.9023, 0.7261], ["O", 0.8085, 0.025, 0.6791], ["Sc", 0.1769, 0.0757, 0.6417], ["O", 0.4672, 0.1044, 0.6975], ["O", 0.7556, 0.3721, 0.75], ["O", 0.2966, 0.1945, 0.8785], ["O", 0.6304, 0.6247, 0.7805], ["O", 0.2632, 0.6963, 0.511], ["O", 0.9895, 0.0222, 0.5124], ["O", 0.7431, 0.4891, 0.6559], ["Hf", 0.8269, 0.8674, 0.721], ["Hf", 0.7367, 0.2568, 0.8184], ["O", 0.8184, 0.0912, 0.945], ["O", 0.9695, 0.3052, 0.9601], ["Sc", 0.4174, 0.6072, 0.5478], ["Hf", 0.8073, 0.2194, 0.7186], ["Hf", 0.3188, 0.3611, 0.903], ["O", 0.2718, 0.974, 0.9422], ["O", 0.1259, 0.1302, 0.9808], ["Hf", 0.6356, 0.1306, 0.548], ["O", 0.0904, 0.4176, 0.7737], ["O", 0.2868, 0.5027, 0.5824], ["Hf", 0.6667, 0.5314, 0.7183], ["O", 0.7559, 0.126, 0.7708], ["O", 0.4909, 0.3154, 0.9442], ["Sc", 0.6527, 0.0835, 0.9054], ["O", 0.9939, 0.2145, 0.7569], ["O", 0.6152, 0.1194, 0.9753], ["O", 0.5233, 0.064, 0.6012], ["O", 0.0069, 0.8015, 0.553], ["Sc", 0.367, 0.5895, 0.719], ["O", 0.6872, 0.2249, 0.6659], ["O", 0.4488, 0.7794, 0.9533], ["O", 0.5293, 0.6138, 0.6837], ["Sc", 0.4059, 0.9226, 0.5992], ["Hf", 0.8929, 0.6252, 0.6517], ["Sc", 0.8434, 0.8521, 0.559], ["Hf", 0.8616, 0.1478, 0.6216], ["Sc", 0.6161, 0.0398, 0.6591], ["O", 0.1334, 0.6198, 0.9889], ["Hf", 0.7724, 0.6302, 0.8299], ["O", 0.9639, 0.6093, 0.8325], ["O", 0.7655, 0.7947, 0.5044], ["O", 0.455, 0.9761, 0.7815], ["Sc", 0.3868, 0.2798, 0.7026], ["O", 0.9482, 0.2508, 0.6728], ["O", 0.4497, 0.3325, 0.6384], ["Hf", 0.8917, 0.226, 0.9088], ["O", 0.5312, 0.0273, 0.5077], ["O", 0.5053, 0.4241, 0.7326], ["O", 0.4712, 0.7867, 0.8399], ["O", 0.7637, 0.0207, 0.585], ["Hf", 0.0813, 0.2777, 0.8236], ["O", 0.4408, 0.4745, 0.5018], ["O", 0.0696, 0.9872, 0.6849], ["O", 0.6291, 0.8959, 0.9083], ["Hf", 0.4426, 0.884, 0.8971], ["O", 0.0378, 0.6056, 0.6073], ["O", 0.6347, 0.6485, 0.983], ["Sc", 0.0956, 0.6562, 0.5439]]}, "definitions": "The barrier for holes is the channel's valence edge less the insulator's, and that for electrons is the insulator's conduction edge less the channel's. By our own rule, the glass's valence edge passes over one filled level for every 20 anions, which in oxides usually puts it 0.2 to 0.7 eV under the highest, and with nitrogen can put it further. Its conduction edge passes over up to as many empty levels that are spread over fewer than ten atoms.", "run_times": ["r²SCAN and HSE06 on the channel's crystal in our DFT code (8 atoms): 26 s on 16 vCPUs (Intel Xeon).", "melt, quench and vibrations of the glass with PET-MAD, 6 runs (98 atoms): 1,134 to 1,281 s each on 4 vCPUs (Intel Xeon).", "r²SCAN relaxation of the glass in our DFT code, 6 runs (98 atoms): 154 to 332 s each on 16 vCPUs (AMD EPYC, Intel Xeon).", "levels of the glass in our DFT code, once with HSE06 and twice with dielectric-dependent PBE0, 6 runs (98 atoms): 350 to 711 s each on 16 vCPUs (AMD EPYC, Intel Xeon).", "melt and quench of the insulator on the channel with PET-MAD, 10 runs (216 atoms): 614 to 1,482 s each on 16 vCPUs (AMD EPYC, Intel Xeon).", "r²SCAN relaxation of the stack in our DFT code, 10 runs (216 atoms): 153 to 453 s each on 16 vCPUs (AMD EPYC, Intel Xeon)."]}